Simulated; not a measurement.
{"formula": "ZrTiCo2", "space_group": "Fm-3m", "property": "relaxed structure and formation energy", "method": {"name": "r²SCAN", "program": "dft", "known_error": "On magnetic metals in our tests, it missed measured formation enthalpies by 0.08 eV per atom and volumes by 2% on average. Its competing phases and elements may have used any of our builds. Put on one zero, their energies agreed within 0.13 meV per atom in nine of ten, but about one magnetic run in fifty ended in another state."}, "notes": ["A learned potential took the relaxation's first steps, and DFT finished it. No distortion of lower symmetry was looked for, except any that an order of spins or orbitals brings, so the crystal may be unstable against one.", "The hull is built from a list of measured and predicted phases of these elements, in the same method. Most of those were relaxed by a learned potential and then loosely by DFT, which in a few left the potential's cell as it was.", "In our tests the cohesive energies of 22 transition metals missed by 0.4 eV per atom on average, and a compound carries its elements' errors in proportion.", "The states at the Fermi level are averaged over about 0.1 eV.", "The formation energy is relative to ω-Zr (lower in r²SCAN than its usual form), ω-Ti (lower in r²SCAN than its usual form) and ferromagnetic fcc Co (lower in r²SCAN than its usual form).", "Our list of phases has no other structure of this formula, so none was compared.", "r²SCAN puts the magnetic metals Cr, Fe and Co too low in energy beside many of their compounds, so one that has been made can seem unstable, most of all where that element is among its competing phases. In our tests, the formation energies of CoSb, Co₂P, Zr₂Co, HfCo₂, FeGe, FeSi and Cr₃Si lay about 0.1 to 0.2 eV per atom above measured ones, but those of Pt's alloys with Cr or Fe (CrPt₃, FePt, FePt₃ and Fe₃Pt) lay about as far below.", "r²SCAN can give a metal moments that are too large, or that the real one lacks, and can choose the wrong order."], "structure": {"cell": {"a": 6.213}, "sites": [["Zr", "4a", 0, 0, 0], ["Ti", "4b", 0.5, 0.5, 0.5], ["Co", "8c", 0.25, 0.25, 0.25]], "relaxed_in": "r²SCAN", "before_relaxation": {"source": "a calculated one from the Alexandria database", "space_group": "Fm-3m", "cell": {"a": 6.188}, "sites": [["Zr", "4a", 0, 0, 0], ["Ti", "4b", 0.5, 0.5, 0.5], ["Co", "8c", 0.25, 0.25, 0.25]]}}, "values": {"formation_energy_eV_per_atom": -0.323, "energy_above_hull_meV_per_atom": 40, "cohesive_energy_eV_per_atom": 5.28, "band_gap_eV": 0.0, "states_at_fermi_level_per_eV_per_atom": 0.54, "unenhanced_sommerfeld_coefficient_mJ_per_K2_per_mol_of_atoms": 1.27, "density_g_per_cm3": 7.12, "volume_Å3_per_atom": 14.99, "magnetic_order": "ferromagnetic", "kind_of_order_is_decided_in_this_method": true, "net_moment_μB_per_formula_unit": 1.85, "dimensions_of_bonding": 3, "is_polar": false, "nearest_neighbours_Å": {"Ti–Co": 2.69, "Zr–Co": 2.69}, "neighbours": {"Zr": "8 Co at 2.69 Å and 6 Ti at 3.11 Å", "Ti": "8 Co at 2.69 Å and 6 Zr at 3.11 Å", "Co": "4 Ti at 2.69 Å, 4 Zr at 2.69 Å and 6 Co at 3.11 Å"}, "lowest_mixture_of_other_formulas": [{"formula": "TiCo", "space_group": "Pm-3m", "share_of_atoms": 0.5, "formation_energy_eV_per_atom": -0.408, "structure_is_from": "the Materials Project"}, {"formula": "ZrCo", "space_group": "Pm-3m", "share_of_atoms": 0.5, "formation_energy_eV_per_atom": -0.318, "structure_is_from": "the Materials Project"}], "energy_above_that_mixture_meV_per_atom": 40}, "notes_on_the_results": {"notes": ["The relaxed crystal is itself among the listed phases, one built by analogy with a form of HfZrCo₂."]}, "run_times": {"relaxation_and_ground_state": ["The learned potential PET-OMat, first guess at the structure, which DFT may not use (4 atoms): 9 s on 4 vCPUs (AMD EPYC).", "r²SCAN single point, 2 runs (4 atoms, spin-polarised): 7 s (6×6×6 k-mesh) and 7 s (8×8×8 k-mesh, light settings) on 4 vCPUs (AMD EPYC).", "r²SCAN relaxation (4 atoms, 9×9×9 k-mesh, spin-polarised, 5 steps): 12 s on 4 vCPUs (AMD EPYC).", "r²SCAN relaxation, 5 runs (spin-polarised): from 9 s (4 atoms, 16×16×16 k-mesh, 4 steps) to 59 s (16 atoms, 1,024 k-points, 4 steps) on 16 vCPUs (AMD EPYC), summing to 2.0 min.", "r²SCAN single point, 9 runs: from 5 s (4 atoms, 8×8×8 k-mesh, light settings) to 32 s (8 atoms, 720 k-points, spin-polarised) on 4 vCPUs (AMD EPYC), summing to 2.0 min.", "r²SCAN single point (16 atoms, 1,024 k-points, spin-polarised): 37 s on 16 vCPUs (AMD EPYC).", "r²SCAN single point with band energies (4 atoms, 16×16×16 k-mesh, bands at 132 k-points, spin-polarised): 15 s on 4 vCPUs (AMD EPYC).", "Together these used 53 vCPU-minutes."]}}